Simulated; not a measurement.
{"material": "amorphous Al₀.₇Pr₀.₃O₁.₅ on 4H-SiC", "family": "amorphous insulators on GaN and silicon carbide", "design": {"channel": "4H-SiC", "host": "Al", "guest": "Pr", "share": 0.3, "nitrogen": 0}, "what": "one cell of amorphous Al₀.₇Pr₀.₃O₁.₅", "formula": "Al31Pr13O66", "method": "Quenched from the melt with the learned potential PET-MAD, which also gave the vibrations, and relaxed with its cell in r²SCAN (our DFT code). The gap with vibrations is from one snapshot, so its difference from the gap at rest is noisy. A gap is at Γ. It passes over one filled level for every 20 anions, and up to as many empty ones that are spread over fewer than ten atoms. Our DFT code is version 0.2.0, and VASP is version 6.6.1, in our patched build r10. PET-MAD gives forces in two ways, as the gradient of its energy and by a quicker direct prediction, which needn't agree with it. This cell was quenched with the gradient, and the glasses in the method's own check against measurements with the direct forces. The optical permittivity is from r²SCAN in VASP.", "check_against_measurements": {"summary": "Barriers for holes were compared with 18 photoemission values from three groups, mostly of simple oxides on GaN. A change of insulator within one group's values was 0.63 eV off, against 1.03 eV for predicting no change, but among the metal oxides alone it was hardly better than predicting no change. Barriers for electrons failed the same check (1.6 eV off, no better than no change), and oxynitrides, the interface's own dipole and the other properties are unchecked.", "properties": {"barrier for holes": {"bar": "missed, with an error in a change of 0.63 eV, where 0.5 was allowed and predicting no change gives 1.03", "least_change_taken_as_resolved": "0.65 eV"}}, "failed": {"barrier for electrons": "an error in a change of 1.63 eV, against a bar of 0.50 and 1.60 for predicting no change"}}, "known_limit": "Against 12 measured cases on GaN and SiC, ten of this method's conduction edges were within about 0.8 eV, as often high as low. MgO's was about 3 eV too low, and that of an oxide of Al and Ti 1.5 eV too high. So a change in the barrier for electrons between insulators was no better than predicting none. Where our DFT code holds a lanthanide's 4f shell in the core, it uses pslibrary's PAW files with an added f projector. That projector was set by agreement with VASP, so a repeat in VASP isn't wholly independent.", "caveats": ["The learned potential treated Pr as La. DFT has Pr with its 4f shell in the core, so the edges leave out any 4f levels.", "By our own rule, a cell is partly crystallised if its cations' strongest Bragg peak is over half a perfect crystal's. Glassy ones have 0.15 to 0.4 of it, and some lie between.", "The hybrid's gaps of these glasses can miss those of real films by about 2 eV either way. Silica's is 9.9 eV against a measured 8.9 (Afanas'ev and Stesmans, 2000), and MgO's barriers on GaN are 2.3 eV for holes and 0.1 for electrons, against a measured 1.2 and 2.8 (Supardan and colleagues, 2019)."], "quench_ps": 13.8, "partly_crystallised": false, "density_g_cm3": 4.093, "optical_permittivity_zz": 3.049, "gap_ev": {"r2scan": 4.399, "hse06": 5.434, "dielectric_dependent_pbe0": 6.918, "dielectric_dependent_pbe0_with_vibrations": 6.695}, "cations": {"Al": {"anions_around": 4.161, "median_bond_angstrom": 1.769}, "Pr": {"anions_around": 6.769, "median_bond_angstrom": 2.477}}, "largest_force_left_ev_angstrom": 0.038, "structure_from_learned_potential": {"lattice_angstrom": [[11.565, 0.0, 0.0], [0.0, 11.565, 0.0], [0.0, 0.0, 11.565]], "sites_fractional": [["Al", 0.6504, 0.9205, 0.2268], ["O", 0.9388, 0.8162, 0.2416], ["O", 0.4082, 0.5033, 0.0016], ["Al", 0.1393, 0.7687, 0.966], ["O", 0.0372, 0.8317, 0.6161], ["O", 0.7099, 0.8034, 0.2952], ["O", 0.8045, 0.1192, 0.0789], ["Pr", 0.3949, 0.2804, 0.5511], ["O", 0.6556, 0.7371, 0.927], ["O", 0.6394, 0.2154, 0.9324], ["O", 0.1852, 0.166, 0.9198], ["O", 0.7608, 0.4563, 0.6273], ["O", 0.3092, 0.0942, 0.1106], ["O", 0.6322, 0.8407, 0.6911], ["Pr", 0.7048, 0.6886, 0.5768], ["Al", 0.3597, 0.8545, 0.5054], ["Pr", 0.5084, 0.1027, 0.0737], ["O", 0.4354, 0.1833, 0.3767], ["Al", 0.8483, 0.878, 0.3466], ["Al", 0.0825, 0.4446, 0.4303], ["O", 0.8239, 0.6165, 0.1825], ["Al", 0.3639, 0.4413, 0.1338], ["Al", 0.286, 0.5314, 0.9121], ["O", 0.1572, 0.4554, 0.938], ["Pr", 0.763, 0.4784, 0.0395], ["O", 0.8663, 0.0203, 0.6425], ["O", 0.4689, 0.3862, 0.2246], ["O", 0.5848, 0.3567, 0.4274], ["O", 0.626, 0.2086, 0.2132], ["Al", 0.9374, 0.6256, 0.8293], ["Al", 0.9807, 0.2919, 0.2052], ["O", 0.5615, 0.6275, 0.7228], ["O", 0.3343, 0.5309, 0.7703], ["O", 0.8514, 0.8467, 0.0345], ["Al", 0.5322, 0.2803, 0.3084], ["Al", 0.9056, 0.5102, 0.6372], ["O", 0.3327, 0.8051, 0.6467], ["Pr", 0.0097, 0.3345, 0.87], ["O", 0.3165, 0.0177, 0.8178], ["O", 0.0672, 0.7168, 0.0949], ["O", 0.8614, 0.6493, 0.6965], ["Al", 0.7149, 0.8697, 0.9719], ["Al", 0.764, 0.1492, 0.2211], ["O", 0.4236, 0.4862, 0.5706], ["O", 0.2265, 0.8894, 0.4406], ["Al", 0.1754, 0.013, 0.8869], ["Al", 0.574, 0.7561, 0.8013], ["Al", 0.3393, 0.869, 0.7813], ["Pr", 0.7657, 0.2923, 0.4894], ["O", 0.53, 0.9948, 0.27], ["Al", 0.7639, 0.1266, 0.9331], ["O", 0.9762, 0.9647, 0.4166], ["O", 0.0681, 0.1864, 0.1336], ["Al", 0.4744, 0.5086, 0.7161], ["Al", 0.9291, 0.9145, 0.5538], ["Al", 0.2462, 0.9621, 0.1451], ["O", 0.0565, 0.3939, 0.2891], ["Al", 0.9478, 0.1028, 0.7371], ["O", 0.251, 0.3432, 0.1179], ["O", 0.252, 0.2305, 0.6913], ["O", 0.9515, 0.4519, 0.5072], ["O", 0.0111, 0.227, 0.6761], ["O", 0.4653, 0.9617, 0.5092], ["O", 0.4724, 0.1754, 0.7201], ["O", 0.5617, 0.3946, 0.7754], ["O", 0.6474, 0.115, 0.47], ["O", 0.1463, 0.5855, 0.4267], ["O", 0.4101, 0.2293, 0.9247], ["O", 0.6713, 0.5957, 0.4011], ["O", 0.7793, 0.0027, 0.2686], ["O", 0.7174, 0.2353, 0.6822], ["O", 0.1985, 0.8452, 0.8321], ["Al", 0.1357, 0.2325, 0.589], ["O", 0.8978, 0.6035, 0.975], ["Pr", 0.481, 0.5471, 0.364], ["Pr", 0.1031, 0.5104, 0.1202], ["Pr", 0.4489, 0.7123, 0.0575], ["O", 0.892, 0.1604, 0.8642], ["O", 0.3077, 0.5671, 0.2093], ["Pr", 0.6467, 0.0348, 0.6591], ["Pr", 0.9687, 0.9923, 0.13], ["O", 0.8154, 0.8369, 0.4911], ["O", 0.1423, 0.9768, 0.2526], ["O", 0.8645, 0.2375, 0.2887], ["O", 0.9371, 0.3807, 0.0842], ["O", 0.7107, 0.9935, 0.8816], ["O", 0.3688, 0.7118, 0.4393], ["O", 0.1519, 0.1239, 0.4874], ["Al", 0.064, 0.853, 0.7569], ["Al", 0.9098, 0.7245, 0.1097], ["O", 0.8046, 0.4047, 0.8629], ["O", 0.0203, 0.7495, 0.8584], ["Pr", 0.2003, 0.7399, 0.3009], ["O", 0.3249, 0.8367, 0.1625], ["Al", 0.209, 0.2071, 0.0718], ["O", 0.0505, 0.0011, 0.7964], ["Al", 0.5305, 0.2568, 0.8365], ["Al", 0.7165, 0.3731, 0.7456], ["Pr", 0.2526, 0.6134, 0.5933], ["Al", 0.7037, 0.656, 0.2664], ["O", 0.0058, 0.5036, 0.754], ["O", 0.15, 0.9327, 0.0197], ["O", 0.2537, 0.6696, 0.9684], ["O", 0.4474, 0.8112, 0.865], ["Al", 0.1273, 0.0014, 0.406], ["O", 0.5782, 0.623, 0.1871], ["O", 0.6131, 0.9131, 0.081], ["Al", 0.5192, 0.057, 0.4061], ["Al", 0.325, 0.1706, 0.8095], ["O", 0.1808, 0.3635, 0.5182]]}, "structure_after_r2scan": {"lattice_angstrom": [[11.332, 0.269, -0.096], [0.269, 11.523, -0.079], [-0.096, -0.079, 11.579]], "sites_fractional": [["Al", 0.6496, 0.9204, 0.2235], ["O", 0.953, 0.8139, 0.2468], ["O", 0.4101, 0.4935, 0.0008], ["Al", 0.1439, 0.7709, 0.9668], ["O", 0.0449, 0.8182, 0.617], ["O", 0.7161, 0.8002, 0.2859], ["O", 0.8038, 0.1193, 0.0814], ["Pr", 0.3854, 0.2885, 0.5558], ["O", 0.6724, 0.7304, 0.927], ["O", 0.636, 0.219, 0.9345], ["O", 0.1774, 0.1693, 0.9217], ["O", 0.7575, 0.4536, 0.6254], ["O", 0.3107, 0.0932, 0.1102], ["O", 0.6301, 0.8402, 0.6961], ["Pr", 0.7036, 0.6901, 0.5762], ["Al", 0.3648, 0.8544, 0.5067], ["Pr", 0.5099, 0.1041, 0.0667], ["O", 0.43, 0.1859, 0.3866], ["Al", 0.8517, 0.8748, 0.3465], ["Al", 0.0802, 0.4482, 0.4269], ["O", 0.8435, 0.6162, 0.1848], ["Al", 0.3594, 0.441, 0.1332], ["Al", 0.2849, 0.5272, 0.9084], ["O", 0.1556, 0.4573, 0.9374], ["Pr", 0.7564, 0.5038, 0.0306], ["O", 0.8637, 0.0118, 0.6449], ["O", 0.4587, 0.3848, 0.2335], ["O", 0.5862, 0.3572, 0.4281], ["O", 0.6156, 0.2025, 0.2139], ["Al", 0.9444, 0.6258, 0.8289], ["Al", 0.9734, 0.2941, 0.2046], ["O", 0.5651, 0.6251, 0.7229], ["O", 0.3293, 0.5333, 0.7648], ["O", 0.8572, 0.8498, 0.0384], ["Al", 0.526, 0.2766, 0.3149], ["Al", 0.9038, 0.5054, 0.6383], ["O", 0.3396, 0.8087, 0.6486], ["Pr", 0.0054, 0.3343, 0.8732], ["O", 0.3201, 0.0185, 0.8244], ["O", 0.0792, 0.7186, 0.0968], ["O", 0.8601, 0.6484, 0.6974], ["Al", 0.7185, 0.8698, 0.9709], ["Al", 0.7603, 0.1489, 0.2227], ["O", 0.4201, 0.4921, 0.5639], ["O", 0.2256, 0.8876, 0.4451], ["Al", 0.174, 0.0151, 0.8887], ["Al", 0.5811, 0.7519, 0.8043], ["Al", 0.3448, 0.8689, 0.7855], ["Pr", 0.7702, 0.2875, 0.4919], ["O", 0.5247, 0.9935, 0.2701], ["Al", 0.7643, 0.1277, 0.9348], ["O", 0.9746, 0.9616, 0.421], ["O", 0.0655, 0.1844, 0.1369], ["Al", 0.4718, 0.5135, 0.7096], ["Al", 0.9311, 0.9052, 0.5546], ["Al", 0.2503, 0.9636, 0.1483], ["O", 0.0502, 0.3965, 0.2866], ["Al", 0.9402, 0.1066, 0.7335], ["O", 0.2447, 0.3453, 0.1195], ["O", 0.2432, 0.2332, 0.6943], ["O", 0.9483, 0.4523, 0.5049], ["O", 0.9967, 0.2319, 0.6723], ["O", 0.4707, 0.9597, 0.5104], ["O", 0.4706, 0.1749, 0.7216], ["O", 0.5554, 0.3928, 0.7686], ["O", 0.6496, 0.1114, 0.4692], ["O", 0.1435, 0.587, 0.4214], ["O", 0.4034, 0.2341, 0.9245], ["O", 0.6735, 0.6002, 0.3977], ["O", 0.7804, 0.0007, 0.2667], ["O", 0.7235, 0.2312, 0.6828], ["O", 0.2026, 0.848, 0.8356], ["Al", 0.1264, 0.2367, 0.5899], ["O", 0.9139, 0.6058, 0.9765], ["Pr", 0.4844, 0.5444, 0.3638], ["Pr", 0.0903, 0.5086, 0.118], ["Pr", 0.4461, 0.7031, 0.0576], ["O", 0.8919, 0.1599, 0.8665], ["O", 0.3081, 0.5741, 0.2043], ["Pr", 0.6442, 0.0358, 0.6582], ["Pr", 0.9705, 0.9936, 0.1352], ["O", 0.8177, 0.8295, 0.4884], ["O", 0.1455, 0.978, 0.2564], ["O", 0.86, 0.2383, 0.2902], ["O", 0.93, 0.3796, 0.0806], ["O", 0.7096, 0.9949, 0.8829], ["O", 0.3741, 0.711, 0.4403], ["O", 0.1417, 0.1258, 0.4897], ["Al", 0.0665, 0.8539, 0.7571], ["Al", 0.9197, 0.728, 0.1134], ["O", 0.8008, 0.4114, 0.8589], ["O", 0.0241, 0.7513, 0.857], ["Pr", 0.1957, 0.7432, 0.2955], ["O", 0.3282, 0.8329, 0.1629], ["Al", 0.2051, 0.2083, 0.0743], ["O", 0.0532, 0.0049, 0.7886], ["Al", 0.5243, 0.2617, 0.8382], ["Al", 0.7139, 0.3717, 0.7426], ["Pr", 0.247, 0.6296, 0.5887], ["Al", 0.7141, 0.6507, 0.2641], ["O", 0.0083, 0.4984, 0.7534], ["O", 0.1486, 0.9362, 0.022], ["O", 0.2616, 0.6696, 0.9624], ["O", 0.453, 0.8064, 0.8734], ["Al", 0.1249, 0.0024, 0.4092], ["O", 0.5991, 0.6052, 0.1715], ["O", 0.6119, 0.9138, 0.0771], ["Al", 0.5184, 0.0554, 0.4074], ["Al", 0.3208, 0.1712, 0.8103], ["O", 0.1794, 0.3614, 0.5165]]}, "run_times": ["r²SCAN and HSE06 on the channel's crystal in our DFT code (8 atoms): 8 s on 16 vCPUs (Intel Xeon).", "melt and quench of the insulator on the channel with PET-MAD, 10 runs (280 atoms): 655 to 1,604 s each on 16 vCPUs (AMD EPYC, Intel Xeon).", "r²SCAN relaxation of the stack in our DFT code, 10 runs (376 atoms): 203 to 529 s each on 16 vCPUs (Intel Xeon).", "melt, quench and vibrations of the glass with PET-MAD, on its energy's gradient, 6 runs (110 atoms): 2,308 to 2,712 s each on 4 vCPUs (Intel Xeon).", "r²SCAN relaxation of the glass in our DFT code, 6 runs (110 atoms): 114 to 182 s each on 16 vCPUs (AMD EPYC).", "levels of the glass in our DFT code, once with HSE06 and twice with dielectric-dependent PBE0, 6 runs (110 atoms): 161 to 488 s each on 16 vCPUs (AMD EPYC)."]}